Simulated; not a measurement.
{"series": "The ions of HfCl₄₋ₙ(NEt2)ₙ, in the gas", "what_changes": "the number of Cl ligands that NEt2 replaces, n", "about": "These values are gathered from the members' own records, and the series may have further members that aren't given here. A pair of members is compared in the methods that have both. The methods disagree on it if two put it in opposite orders, each by more than any stated margin, and it's otherwise too close to tell if one is within that margin. Signs are counted likewise. A percentage is null where the mean size is within the margin. Agreement between methods doesn't show that they're right.", "quantities": [{"quantity": "the vertical ionisation energy, in eV", "methods_and_checks": ["Single points in PySCF, in a triple-zeta basis with diffuse functions (quadruple zeta for CCSD(T)), on ωB97X-D3(BJ) structures, with a shared spin–orbit shift and, unless the value is vertical, zero-point energy. A member may never have been made. The check that follows covers only the members that are marked as within it. On 24 measured vertical ionisation energies of transition metals' compounds (d⁰ and d¹⁰ halides and oxides, metallocenes and two carbonyls), ωB97M-V is off by a mean of 0.22 eV (2.3%), which passes the limit of 5% that was set beforehand, as do its trends."], "members": [{"member": "HfCl4", "ωB97M-V": 11.99, "PBE0-D3(BJ)": 11.47, "r²SCAN-D4": 11.15, "B2GP-PLYP-D3(BJ)": 11.83, "CCSD(T)": 12.06}, {"member": "HfCl3(NEt2)", "ωB97M-V": 8.96, "PBE0-D3(BJ)": 8.77, "r²SCAN-D4": 8.64, "B2GP-PLYP-D3(BJ)": 8.99}, {"member": "Hf(NEt2)4", "ωB97M-V": 7.21, "PBE0-D3(BJ)": 6.73, "r²SCAN-D4": 6.41, "B2GP-PLYP-D3(BJ)": 7.15}], "agreement": {"margin": 0.05, "all methods": {"on_each_member's_sign": {"agree": 3, "disagree": 0}, "on_each_pair's_order": {"agree": 3, "disagree": 0}}, "PBE0-D3(BJ) against ωB97M-V": {"on_each_member's_sign": {"agree": 3, "disagree": 0}, "on_each_pair's_order": {"agree": 3, "disagree": 0}, "mean_difference": -0.397, "mean_absolute_difference_as_percent_of_the_mean_size": 4.2, "mean_absolute_difference_in_changes_between_members_as_percent_of_their_mean_size": 6.9}, "r²SCAN-D4 against ωB97M-V": {"on_each_member's_sign": {"agree": 3, "disagree": 0}, "on_each_pair's_order": {"agree": 3, "disagree": 0}, "mean_difference": -0.653, "mean_absolute_difference_as_percent_of_the_mean_size": 7.0, "mean_absolute_difference_in_changes_between_members_as_percent_of_their_mean_size": 10.9}, "B2GP-PLYP-D3(BJ) against ωB97M-V": {"on_each_member's_sign": {"agree": 3, "disagree": 0}, "on_each_pair's_order": {"agree": 3, "disagree": 0}, "mean_difference": -0.0633, "mean_absolute_difference_as_percent_of_the_mean_size": 0.9, "mean_absolute_difference_in_changes_between_members_as_percent_of_their_mean_size": 4.0}}}, {"quantity": "the adiabatic ionisation energy, in eV", "methods_and_checks": ["Single points in PySCF, in a triple-zeta basis with diffuse functions (quadruple zeta for CCSD(T)), on ωB97X-D3(BJ) structures, with a shared spin–orbit shift and, unless the value is vertical, zero-point energy. A member may never have been made. Each ion has the lowest form that any start reached. Other isomers weren't searched for, and may lie lower. The check that follows covers only the members that are marked as within it. On 23 measured adiabatic ionisation energies of transition metals' compounds (small oxides, carbonyls, Cp compounds and three monofluorides), ωB97M-V is off by a mean of 0.22 eV (2.9%), which passes the limit of 5% that was set beforehand, as do its trends."], "members": [{"member": "HfCl4", "ωB97M-V": 11.42, "PBE0-D3(BJ)": 11.23, "r²SCAN-D4": 11.2, "B2GP-PLYP-D3(BJ)": 11.41, "CCSD(T)": 11.51}, {"member": "HfCl3(NEt2)", "ωB97M-V": 8.32, "PBE0-D3(BJ)": 8.19, "r²SCAN-D4": 8.12, "B2GP-PLYP-D3(BJ)": 8.37}, {"member": "Hf(NEt2)4", "ωB97M-V": 6.76, "PBE0-D3(BJ)": 6.56, "r²SCAN-D4": 6.41, "B2GP-PLYP-D3(BJ)": 6.71}], "agreement": {"margin": 0.05, "all methods": {"on_each_member's_sign": {"agree": 3, "disagree": 0}, "on_each_pair's_order": {"agree": 3, "disagree": 0}}, "PBE0-D3(BJ) against ωB97M-V": {"on_each_member's_sign": {"agree": 3, "disagree": 0}, "on_each_pair's_order": {"agree": 3, "disagree": 0}, "mean_difference": -0.173, "mean_absolute_difference_as_percent_of_the_mean_size": 2.0, "mean_absolute_difference_in_changes_between_members_as_percent_of_their_mean_size": 1.5}, "r²SCAN-D4 against ωB97M-V": {"on_each_member's_sign": {"agree": 3, "disagree": 0}, "on_each_pair's_order": {"agree": 3, "disagree": 0}, "mean_difference": -0.257, "mean_absolute_difference_as_percent_of_the_mean_size": 2.9, "mean_absolute_difference_in_changes_between_members_as_percent_of_their_mean_size": 3.2}, "B2GP-PLYP-D3(BJ) against ωB97M-V": {"on_each_member's_sign": {"agree": 3, "disagree": 0}, "on_each_pair's_order": {"agree": 3, "disagree": 0}, "mean_difference": -0.00333, "mean_absolute_difference_as_percent_of_the_mean_size": 0.4, "mean_absolute_difference_in_changes_between_members_as_percent_of_their_mean_size": 2.1}}}, {"quantity": "the adiabatic electron affinity, in eV", "methods_and_checks": ["Single points in PySCF, in a triple-zeta basis with diffuse functions (quadruple zeta for CCSD(T)), on ωB97X-D3(BJ) structures, with a shared spin–orbit shift and, unless the value is vertical, zero-point energy. A member may never have been made. Each ion has the lowest form that any start reached. Other isomers weren't searched for, and may lie lower. The check that follows covers only the members that are marked as within it. On 36 measured adiabatic electron affinities of transition metals' compounds (mostly oxides and carbonyls, with only two halides), ωB97M-V is off by a mean of 0.20 eV (9.8%), which passes the limit of 12% that was set beforehand, as do its trends."], "members": [{"member": "HfCl4", "ωB97M-V": 1.18, "PBE0-D3(BJ)": 1.12, "r²SCAN-D4": 1.12, "B2GP-PLYP-D3(BJ)": 1.07, "CCSD(T)": 1.14}, {"member": "HfCl3(NEt2)", "ωB97M-V": 0.64, "PBE0-D3(BJ)": 0.62, "r²SCAN-D4": 0.64, "B2GP-PLYP-D3(BJ)": 0.52}, {"member": "Hf(NEt2)4", "note": "No form of Hf(NEt2)4⁻ was found that holds its electron and lies less than 1 eV above Hf(NEt2)4, in ωB97X-D3(BJ) and without zero-point energy."}], "agreement": {"margin": 0.05, "all methods": {"on_each_member's_sign": {"agree": 2, "disagree": 0}, "on_each_pair's_order": {"agree": 1, "disagree": 0}}, "PBE0-D3(BJ) against ωB97M-V": {"on_each_member's_sign": {"agree": 2, "disagree": 0}, "on_each_pair's_order": {"agree": 1, "disagree": 0}, "mean_difference": -0.04, "mean_absolute_difference_as_percent_of_the_mean_size": 4.4, "mean_absolute_difference_in_changes_between_members_as_percent_of_their_mean_size": 7.4}, "r²SCAN-D4 against ωB97M-V": {"on_each_member's_sign": {"agree": 2, "disagree": 0}, "on_each_pair's_order": {"agree": 1, "disagree": 0}, "mean_difference": -0.03, "mean_absolute_difference_as_percent_of_the_mean_size": 3.3, "mean_absolute_difference_in_changes_between_members_as_percent_of_their_mean_size": 11.1}, "B2GP-PLYP-D3(BJ) against ωB97M-V": {"on_each_member's_sign": {"agree": 2, "disagree": 0}, "on_each_pair's_order": {"agree": 1, "disagree": 0}, "mean_difference": -0.115, "mean_absolute_difference_as_percent_of_the_mean_size": 12.6, "mean_absolute_difference_in_changes_between_members_as_percent_of_their_mean_size": 1.9}}}, {"quantity": "the peak of the total cross section for ionisation by electrons, in Å²", "methods_and_checks": ["The binary-encounter-Bethe (BEB) model, on PySCF's Hartree–Fock orbitals with its threshold moved to DFT's ionisation energy, or on G₀W₀'s levels from ωB97X-D3(BJ). Both have core potentials beyond Ne. On 1 measured peak cross section of a transition metal's compound, BEB on Hartree–Fock's levels is off by 0.30 Å² (2.0%), but that is too few to judge."], "members": [{"member": "HfCl4", "BEB on Hartree–Fock's levels": 15.4, "BEB on G₀W₀'s levels": 17.0}, {"member": "HfCl3(NEt2)", "BEB on Hartree–Fock's levels": 24.7, "BEB on G₀W₀'s levels": 28.0}, {"member": "Hf(NEt2)4", "BEB on Hartree–Fock's levels": 55.5}], "agreement": {"BEB on G₀W₀'s levels against BEB on Hartree–Fock's levels": {"on_each_member's_sign": {"agree": 2, "disagree": 0}, "on_each_pair's_order": {"agree": 1, "disagree": 0}, "mean_difference": 2.45, "mean_absolute_difference_as_percent_of_the_mean_size": 12.2, "mean_absolute_difference_in_changes_between_members_as_percent_of_their_mean_size": 18.3}}}, {"quantity": "the mean static electronic polarisability, in Å³", "methods_and_checks": ["ωB97M-V without its VV10 term, in PySCF, with all electrons in x2c-TZVPPall and diffuse functions. The polarisability is the electronic part alone, from the dipole in small static fields. The check that follows covers only the members that are marked as within it. On 16 measured polarisabilities (of hydrides, halides, three metallocenes and OsO4), ωB97M-V is off by a mean of 0.31 Å³ (3.6%), which passes the limit of 6% that was set beforehand, as do its trends."], "members": [{"member": "HfCl4", "ωB97M-V": 13.9}, {"member": "HfCl3(NEt2)", "ωB97M-V": 20.7}, {"member": "Hf(NEt2)4", "ωB97M-V": 40.8}]}]}